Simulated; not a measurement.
{"formula": "K2NiCl3F", "space_group": "Immm", "property": "band gap", "method": {"name": "HSE06, without phonons or spin–orbit coupling", "program": "dft", "known_error": "In our tests on 44 magnetic insulators of 3d metals, HSE06 missed the measured gap, mostly an edge of absorption, by 0.7 eV on average, and was usually too wide."}, "notes": ["Whether the gap is direct is judged in the zone of the magnetic cell, which is twice as large as the crystal's primitive cell and folds its bands.", "Excitations within a partly filled d shell can absorb light far below this gap.", "The remaining notes are on the crystal's structure and ground state.", "r²SCAN+U can choose the wrong magnetic order, or give one to a crystal that really has none."], "structure": {"cell": {"a": 4.076, "b": 4.879, "c": 15.768}, "sites": [["K", "4i", 0, 0, 0.3555], ["Ni", "2a", 0, 0, 0], ["Cl", "2d", 0.5, 0, 0.5], ["Cl", "4i", 0, 0, 0.1552], ["F", "2b", 0, 0.5, 0.5]], "relaxed_in": "r²SCAN+U (U = 2.4 eV on Ni)", "starting_structure": "a calculated one from the Alexandria database"}, "values": {"band_gap_eV": 4.75, "gap_type": "indirect", "least_direct_gap_eV": 4.87, "sizes_of_the_largest_moments_within_atomic_spheres_μB": {"Ni": 1.69}}, "ground_state": {"method": "r²SCAN+U", "program": "dft", "energy_above_hull_meV_per_atom": 25, "band_gap_eV": 3.73, "magnetic_order": "antiferromagnetic"}, "run_times": {"this_property": ["HSE06 single point with band energies (14 atoms, 20 k-points, bands at 4 k-points, spin-polarised): 24 s on 16 vCPUs (Intel Xeon)."]}}